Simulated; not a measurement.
{"formula": "Na2YInBr6", "space_group": "R3", "property": "effective masses", "method": {"name": "r²SCAN+rVV10 without spin–orbit coupling or phonons, as the bare bands' conductivity masses, averaged over each edge's carriers at 300 K", "program": "The DFT code and BoltzTraP2 26.3.1", "known_error": "We have no test on bands as narrow as its holes', whose masses depend strongly on the functional, and whose real carriers often hop as small polarons, while in our tests the electrons' masses of 12 semiconductors were 8% off HSE06's."}, "notes": ["A carrier's mass is the harmonic mean over directions.", "The distance to the next band is the least at one k-point, among the states within 0.1 eV of the edge.", "Spin–orbit coupling on its heavy atoms can change the masses markedly.", "Coordinates of k are in the reciprocal axes of the conventional cell.", "The remaining notes are on the crystal's structure and ground state.", "The gap of a halide in r²SCAN+rVV10 is typically 25 to 35% too narrow, by our tests."], "structure": {"cell": {"a": 7.413, "c": 20.262}, "sites": [["Na", "3a", 0, 0, 0], ["Na", "3a", 0, 0, 0.4826], ["Y", "3a", 0, 0, 0.6745], ["In", "3a", 0, 0, 0.1949], ["Br", "9b", 0.006, 0.3237, 0.7468], ["Br", "9b", 0.0177, 0.6154, 0.2529]], "relaxed_in": "r²SCAN+rVV10", "starting_structure": "a calculated one from the Alexandria database"}, "values": {"electron_mass_mₑ": 2.6, "electron_masses_by_direction_mₑ": {"in the ab plane": 2.4, "along c": 3.1}, "electron_density_of_states_mass_mₑ": 8.0, "effective_density_of_conduction_states_at_300_K_per_cm3": 5.7e+20, "conduction_bottom_at": "near k = (0.57, −0.14, 0.25)", "distance_to_the_next_conduction_band_eV": 0.02, "hole_mass_mₑ": 3.5, "hole_masses_by_direction_mₑ": {"in the ab plane": 3.2, "along c": 4.5}, "hole_density_of_states_mass_mₑ": 3.8, "effective_density_of_valence_states_at_300_K_per_cm3": 1.8e+20, "valence_top_at": "zone-boundary point k = (0, 0, 1.5)", "distance_to_the_next_valence_band_eV": 1.31}, "ground_state": {"method": "r²SCAN+rVV10", "program": "dft", "energy_above_hull_meV_per_atom": 32, "magnetic_order": "none"}, "run_times": {"this_property": ["r²SCAN+rVV10 single point with band energies, 2 runs (10 atoms, 3×3×3 k-mesh): 4 s (bands at 1 k-point) and 18 s (bands at 35 k-points) on 4 vCPUs.", "r²SCAN+rVV10 single point with band energies, 4 runs (10 atoms, 3×3×3 k-mesh): from 14 s to 31 s (both of those: bands at 320 k-points) on 16 vCPUs, summing to 82 s.", "BoltzTraP2, band interpolation and Boltzmann transport (10 atoms, 4 bands, 531 irreducible k-points): 5 s on 4 vCPUs (Intel Xeon).", "Together these used 24 vCPU-minutes."]}}